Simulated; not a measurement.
{"material": "amorphous Si₂Ta₂O₉ on monolayer MoTe₂", "family": "amorphous insulators on monolayer channels", "design": {"channel": "MoTe2", "host": "Si", "guest": "Ta", "share": 0.5, "nitrogen": 0}, "what": "one periodic stack of amorphous Si₂Ta₂O₉ and monolayer MoTe₂, with two interfaces", "formula": "Mo12Ta22H8O103Si22Te24", "method": "A stack is periodic, with one perfect trigonal prismatic sheet of 12 formula units between the two faces of a film of the insulator. The film was melted and quenched alone by the learned potential PET-MAD, with every mass set to 25 u, and four hydrogens on each face, which extra anions balance (two H₂O in an oxide). Restraints kept it within 21 Å, the anions apart, and each hydrogen on an anion near its face. That potential, with D3's dispersion, laid the sheet on the film and set the stack's height. Then r²SCAN+rVV10 relaxed its atoms for up to about eight steps at Γ, and r²SCAN at one other k-point lined up the sheet and the film's middle by the potentials at their atoms. The insulator's edges are medians over 6 cells of the glass alone, which PET-MAD quenched and r²SCAN relaxed. They are from PBE0 with 1/ε∞ of exact exchange, in one snapshot of PET-MAD's zero-point and 300 K vibrations. The sheet is cut from the 2H crystal, as r²SCAN+rVV10 relaxes that. Its edges are the free sheet's in HSE06, each moved as spin–orbit coupling moves r²SCAN's. The code is our DFT code, but for the crystal, the spin–orbit shifts and the glass's ε∞, which are VASP's.", "check_against_measurements": {"summary": "This method failed its check, against 20 barriers for holes by photoemission on MoS₂ and WS₂ of one or more layers. A change of insulator was 1.31 eV off (root mean square), where 0.5 was allowed and predicting no change gives 1.28. The values were 1.0 eV off, and the worst, one each of TiO₂ and ZnO, 2.5 eV. Three changes of channel on silica were 0.95 eV off, against 0.57. Six conduction edges by internal photoemission were from 0.4 eV too low to 1.4 eV too high. These figures are from before hydrogen was tethered to the anions in the melt. The channel's gap, which the barrier for electrons subtracts, is unchecked, as are the density, the permittivity and the bonds.", "properties": {}}, "caveats": ["The barriers rest on the dipoles of the film's faces, which the potential and the assumed amount of hydrogen set, and the standard errors leave that out. The potential feels no long-range field, and nothing keeps a film unpolarised. So a stack's barriers are for the film's middle, between faces whose own can differ by 2 eV. An insulator that is grown on a sheet may meet it quite differently, and its screening of the sheet's gap isn't included.", "A stack has a gap if r²SCAN gives it over 0.3 eV at its one k-point. The others are averaged in, and the mean is unsound if they are the majority.", "By our own rule, a cell is partly crystallised if its cations' strongest Bragg peak is over half a perfect crystal's. Glassy ones have 0.15 to 0.4 of it, and some lie between.", "The hybrid's gaps of these glasses can miss those of real films by about 2 eV either way. Silica's is 9.9 eV against a measured 8.9 (Afanas'ev and Stesmans, 2000).", "The quick quench leaves defects in some films, such as molecules of water, or silicon with under four anions."], "against_photoemission": "This very pair wasn't compared. In the check's SiO₂ on multilayer MoTe₂, the insulator's conduction edge over the channel's valence edge is 0.28 eV below one group's measured value. This design may miss by another amount.", "this_stack": {"electron_barrier_ev": 0.545, "hole_barrier_ev": 4.839, "r2scan_gap_at_one_k_point_ev": 1.14}, "mean_of_all_stacks": {"electron_barrier_ev": 0.762, "hole_barrier_ev": 4.623, "percent_with_a_gap": 93.75}, "partly_crystallised": false, "strongest_bragg_peak_of_the_cations": 0.192, "closest_pair_across_without_hydrogen": {"atoms": "Te–O", "angstrom": 3.16}, "hydrogens_on_no_anion": 0, "quench_ps": 13.8, "structure_from_learned_potential": {"lattice_angstrom": [[12.271, 0.0, 0.0], [-6.135, 10.627, 0.0], [0.0, 0.0, 27.425]], "sites_fractional": [["Mo", 0.1672, 0.6609, 0.0623], ["Te", 0.8345, 0.3268, 0.9974], ["Te", 0.8352, 0.3281, 0.1283], ["Mo", 0.3342, 0.9955, 0.0626], ["Te", 0.0008, 0.6612, 0.9969], ["Te", 0.0015, 0.6603, 0.1285], ["Mo", 0.1679, 0.1602, 0.0634], ["Te", 0.836, 0.828, 0.9973], ["Te", 0.835, 0.8274, 0.1291], ["Mo", 0.3336, 0.4926, 0.0632], ["Te", 0.0022, 0.16, 0.9979], ["Te", 0.0017, 0.1613, 0.1288], ["Mo", 0.5017, 0.8278, 0.0627], ["Te", 0.168, 0.4938, 0.9972], ["Te", 0.1678, 0.4946, 0.1281], ["Mo", 0.5011, 0.328, 0.0633], ["Te", 0.1659, 0.9923, 0.9978], ["Te", 0.1678, 0.9938, 0.1288], ["Mo", 0.6704, 0.6609, 0.0629], ["Te", 0.3334, 0.3259, 0.9979], ["Te", 0.334, 0.3273, 0.1291], ["Mo", 0.8351, 0.9938, 0.0634], ["Te", 0.5016, 0.6587, 0.9984], ["Te", 0.5029, 0.6598, 0.1273], ["Mo", 0.6678, 0.1613, 0.0633], ["Te", 0.3345, 0.8282, 0.9971], ["Te", 0.3337, 0.8288, 0.1269], ["Mo", 0.8349, 0.4946, 0.0628], ["Te", 0.5015, 0.1615, 0.9973], ["Te", 0.5006, 0.1611, 0.1284], ["Mo", 0.0008, 0.8267, 0.0634], ["Te", 0.6682, 0.4934, 0.9971], ["Te", 0.6683, 0.4943, 0.1289], ["Mo", 0.0016, 0.3274, 0.0629], ["Te", 0.6695, 0.9957, 0.9979], ["Te", 0.6676, 0.9938, 0.1284], ["Ta", 0.3882, 0.2954, 0.7483], ["O", 0.1395, 0.3244, 0.5009], ["Ta", 0.1892, 0.6575, 0.3612], ["O", 0.222, 0.4723, 0.2518], ["O", 0.0967, 0.1659, 0.6489], ["Si", 0.3743, 0.2113, 0.8647], ["O", 0.4436, 0.9304, 0.8346], ["O", 0.6155, 0.2883, 0.5689], ["O", 0.2825, 0.3798, 0.3257], ["O", 0.2276, 0.7936, 0.6603], ["O", 0.1835, 0.9089, 0.8643], ["Ta", 0.7908, 0.8474, 0.5656], ["O", 0.6378, 0.539, 0.3022], ["Si", 0.8031, 0.9922, 0.4585], ["O", 0.0539, 0.4936, 0.3666], ["O", 0.8733, 0.1418, 0.8914], ["O", 0.2543, 0.2336, 0.5804], ["Ta", 0.6011, 0.0187, 0.6681], ["O", 0.8896, 0.3632, 0.7139], ["O", 0.422, 0.4004, 0.2435], ["Si", 0.5062, 0.7322, 0.6096], ["O", 0.6216, 0.569, 0.6839], ["O", 0.4515, 0.3184, 0.5196], ["O", 0.7943, 0.502, 0.6877], ["O", 0.2158, 0.5661, 0.6461], ["Ta", 0.2712, 0.184, 0.6427], ["O", 0.6886, 0.997, 0.4261], ["Ta", 0.2788, 0.9411, 0.6996], ["O", 0.6325, 0.1868, 0.6921], ["O", 0.069, 0.3232, 0.4137], ["Ta", 0.8567, 0.7769, 0.398], ["O", 0.8533, 0.9186, 0.4266], ["Si", 0.1668, 0.612, 0.7862], ["O", 0.6936, 0.2422, 0.4503], ["O", 0.6144, 0.1964, 0.346], ["O", 0.8354, 0.7184, 0.2578], ["O", 0.3944, 0.3644, 0.6746], ["O", 0.235, 0.1901, 0.4863], ["O", 0.9721, 0.2181, 0.693], ["Si", 0.5468, 0.1955, 0.7334], ["O", 0.3942, 0.1341, 0.7189], ["O", 0.6736, 0.582, 0.836], ["Si", 0.7689, 0.6673, 0.3109], ["O", 0.4417, 0.9563, 0.7029], ["O", 0.7632, 0.8381, 0.7545], ["O", 0.5362, 0.4538, 0.5983], ["O", 0.7957, 0.7903, 0.6305], ["O", 0.0302, 0.5874, 0.6818], ["O", 0.8384, 0.6127, 0.6061], ["O", 0.6126, 0.7486, 0.5708], ["O", 0.417, 0.1807, 0.6206], ["Si", 0.5272, 0.083, 0.8386], ["O", 0.5393, 0.0545, 0.6073], ["O", 0.8908, 0.4193, 0.6167], ["O", 0.0757, 0.6628, 0.801], ["O", 0.3807, 0.7048, 0.5792], ["O", 0.0636, 0.2199, 0.767], ["O", 0.9331, 0.7168, 0.8631], ["O", 0.2516, 0.1336, 0.8979], ["O", 0.4314, 0.4533, 0.7769], ["O", 0.9211, 0.5578, 0.5303], ["Ta", 0.5104, 0.5122, 0.8393], ["O", 0.5553, 0.8519, 0.6443], ["Si", 0.4995, 0.1474, 0.5838], ["O", 0.7464, 0.9886, 0.8181], ["O", 0.2715, 0.6671, 0.3044], ["Si", 0.0674, 0.1579, 0.7125], ["Ta", 0.9683, 0.44, 0.5537], ["O", 0.7521, 0.7723, 0.3425], ["O", 0.4505, 0.2167, 0.4269], ["O", 0.0901, 0.458, 0.7833], ["O", 0.6846, 0.9969, 0.7255], ["O", 0.1308, 0.7646, 0.3526], ["Ta", 0.6918, 0.1571, 0.4002], ["O", 0.8605, 0.6553, 0.3513], ["Si", 0.1747, 0.3432, 0.2855], ["Ta", 0.5017, 0.8581, 0.4023], ["Ta", 0.54, 0.5937, 0.439], ["O", 0.2955, 0.0112, 0.3529], ["Ta", 0.2924, 0.3491, 0.5255], ["O", 0.373, 0.7018, 0.2182], ["O", 0.5144, 0.8362, 0.9029], ["O", 0.9731, 0.0072, 0.7144], ["O", 0.8555, 0.7533, 0.5341], ["Si", 0.0151, 0.2835, 0.4687], ["Si", 0.8301, 0.6116, 0.5474], ["O", 0.2848, 0.4586, 0.5741], ["O", 0.4608, 0.6021, 0.6405], ["Ta", 0.4466, 0.7761, 0.8392], ["O", 0.5589, 0.3332, 0.7455], ["Ta", 0.1371, 0.9002, 0.3927], ["O", 0.4991, 0.0145, 0.4029], ["O", 0.0248, 0.9339, 0.3654], ["O", 0.5444, 0.8002, 0.7835], ["Ta", 0.3502, 0.1373, 0.4823], ["O", 0.6579, 0.1179, 0.8665], ["O", 0.046, 0.3115, 0.3138], ["O", 0.4723, 0.6328, 0.8607], ["O", 0.4859, 0.5193, 0.3816], ["Si", 0.7803, 0.1176, 0.8457], ["O", 0.2773, 0.6591, 0.8273], ["Ta", 0.9362, 0.1577, 0.6216], ["Si", 0.9097, 0.8795, 0.7456], ["O", 0.6904, 0.5111, 0.5272], ["O", 0.9887, 0.9003, 0.7943], ["Si", 0.5758, 0.3921, 0.554], ["Si", 0.0042, 0.3403, 0.3654], ["O", 0.1455, 0.2285, 0.2488], ["Si", 0.2583, 0.5694, 0.5899], ["O", 0.4157, 0.4887, 0.4853], ["Ta", 0.4577, 0.4338, 0.3057], ["O", 0.4124, 0.0834, 0.5349], ["O", 0.9104, 0.017, 0.584], ["O", 0.8481, 0.2312, 0.8056], ["O", 0.9816, 0.2895, 0.5799], ["O", 0.9043, 0.7624, 0.7148], ["O", 0.4652, 0.1512, 0.8688], ["Si", 0.1801, 0.6528, 0.6795], ["O", 0.0011, 0.7778, 0.4308], ["Si", 0.3318, 0.6106, 0.2653], ["O", 0.337, 0.2086, 0.8072], ["O", 0.1382, 0.5535, 0.5578], ["Ta", 0.07, 0.8129, 0.8208], ["O", 0.4554, 0.6165, 0.2916], ["O", 0.5617, 0.1389, 0.7843], ["O", 0.202, 0.0101, 0.6569], ["O", 0.953, 0.3632, 0.4916], ["O", 0.2404, 0.9872, 0.45], ["Si", 0.6869, 0.909, 0.7679], ["Si", 0.8956, 0.462, 0.6734], ["O", 0.236, 0.6603, 0.7339], ["O", 0.7533, 0.9193, 0.509], ["Si", 0.5003, 0.4967, 0.6485], ["O", 0.1913, 0.8876, 0.7556], ["Ta", 0.969, 0.3042, 0.757], ["O", 0.5274, 0.8339, 0.342], ["O", 0.2203, 0.1946, 0.7179], ["O", 0.4474, 0.3616, 0.8784], ["O", 0.9079, 0.1373, 0.4688], ["O", 0.7152, 0.6557, 0.4387], ["Ta", 0.4497, 0.155, 0.3642], ["O", 0.3163, 0.7376, 0.4075], ["O", 0.5311, 0.741, 0.4398], ["O", 0.7697, 0.0997, 0.6353], ["Ta", 0.7925, 0.652, 0.6673], ["O", 0.8555, 0.2516, 0.3719], ["O", 0.443, 0.2761, 0.3273], ["H", 0.2232, 0.2423, 0.2342], ["H", 0.5035, 0.6912, 0.3126], ["H", 0.4458, 0.7839, 0.222], ["H", 0.7879, 0.6627, 0.2316], ["H", 0.8445, 0.6674, 0.8546], ["H", 0.9445, 0.1313, 0.8848], ["H", 0.2139, 0.0421, 0.8894], ["H", 0.5368, 0.7818, 0.9203]]}, "structure_after_r2scan": {"lattice_angstrom": [[12.271, 0.0, 0.0], [-6.135, 10.627, 0.0], [0.0, 0.0, 27.425]], "sites_fractional": [["Mo", 0.132, 0.6492, 0.064], ["Te", 0.7974, 0.3147, 0.9989], ["Te", 0.7983, 0.3165, 0.131], ["Mo", 0.2952, 0.9816, 0.064], ["Te", 0.9637, 0.649, 0.9991], ["Te", 0.9643, 0.6478, 0.1297], ["Mo", 0.1322, 0.1474, 0.0653], ["Te", 0.7984, 0.8171, 0.9991], ["Te", 0.7973, 0.8141, 0.1311], ["Mo", 0.2934, 0.4788, 0.0647], ["Te", 0.9646, 0.148, 0.0013], ["Te", 0.9647, 0.1497, 0.1304], ["Mo", 0.4635, 0.8178, 0.0648], ["Te", 0.1302, 0.4821, 0.9982], ["Te", 0.1307, 0.4838, 0.1305], ["Mo", 0.4641, 0.3183, 0.0649], ["Te", 0.1284, 0.9803, 0.9989], ["Te", 0.1308, 0.9812, 0.131], ["Mo", 0.6347, 0.6483, 0.0644], ["Te", 0.296, 0.3144, 0.9991], ["Te", 0.2964, 0.315, 0.1307], ["Mo", 0.7954, 0.9803, 0.066], ["Te", 0.4637, 0.6473, 0.0009], ["Te", 0.4656, 0.6473, 0.1281], ["Mo", 0.6323, 0.1499, 0.0657], ["Te", 0.298, 0.8166, 0.9979], ["Te", 0.2955, 0.8173, 0.1295], ["Mo", 0.7962, 0.4805, 0.0645], ["Te", 0.4651, 0.1503, 0.0], ["Te", 0.4625, 0.1492, 0.1299], ["Mo", 0.9637, 0.816, 0.0651], ["Te", 0.6313, 0.4816, 0.9984], ["Te", 0.6316, 0.4821, 0.1308], ["Mo", 0.9646, 0.3179, 0.0649], ["Te", 0.6317, 0.9846, 0.0003], ["Te", 0.6292, 0.9816, 0.1314], ["Ta", 0.3931, 0.2914, 0.7485], ["O", 0.1535, 0.3318, 0.5009], ["Ta", 0.1953, 0.6655, 0.3647], ["O", 0.2359, 0.4858, 0.2509], ["O", 0.1088, 0.1673, 0.6463], ["Si", 0.3782, 0.2037, 0.8643], ["O", 0.4494, 0.9234, 0.8335], ["O", 0.6289, 0.2923, 0.5689], ["O", 0.2934, 0.3976, 0.3266], ["O", 0.2309, 0.7883, 0.6581], ["O", 0.1856, 0.9023, 0.861], ["Ta", 0.7977, 0.8459, 0.565], ["O", 0.6476, 0.5529, 0.3035], ["Si", 0.8123, 0.9998, 0.4599], ["O", 0.0636, 0.5017, 0.3754], ["O", 0.881, 0.1427, 0.8895], ["O", 0.2683, 0.2338, 0.5794], ["Ta", 0.6093, 0.0173, 0.6667], ["O", 0.892, 0.3566, 0.7127], ["O", 0.4312, 0.4142, 0.2444], ["Si", 0.5158, 0.7302, 0.6076], ["O", 0.6294, 0.5668, 0.6857], ["O", 0.4648, 0.3232, 0.5197], ["O", 0.799, 0.4977, 0.6861], ["O", 0.2225, 0.5626, 0.6469], ["Ta", 0.2827, 0.1828, 0.6418], ["O", 0.6988, 0.0091, 0.4293], ["Ta", 0.2843, 0.9379, 0.6966], ["O", 0.6374, 0.1838, 0.6905], ["O", 0.0796, 0.3198, 0.4133], ["Ta", 0.8668, 0.7856, 0.3992], ["O", 0.8622, 0.9284, 0.4265], ["Si", 0.1731, 0.6124, 0.7859], ["O", 0.7018, 0.2537, 0.4524], ["O", 0.6267, 0.2094, 0.348], ["O", 0.8659, 0.7227, 0.2626], ["O", 0.4028, 0.3631, 0.6735], ["O", 0.2481, 0.197, 0.4856], ["O", 0.9907, 0.2287, 0.69], ["Si", 0.5507, 0.1908, 0.7321], ["O", 0.3984, 0.1307, 0.7161], ["O", 0.6764, 0.5826, 0.8328], ["Si", 0.7836, 0.6746, 0.3121], ["O", 0.4471, 0.9524, 0.6986], ["O", 0.7706, 0.8369, 0.7517], ["O", 0.5506, 0.4569, 0.5989], ["O", 0.7925, 0.7812, 0.6295], ["O", 0.0364, 0.583, 0.6832], ["O", 0.8544, 0.6173, 0.6064], ["O", 0.6181, 0.7433, 0.5672], ["O", 0.4282, 0.1783, 0.6194], ["Si", 0.5313, 0.0757, 0.8372], ["O", 0.5542, 0.0564, 0.6044], ["O", 0.9013, 0.4196, 0.6159], ["O", 0.0778, 0.6605, 0.7975], ["O", 0.3872, 0.7014, 0.5793], ["O", 0.0689, 0.2161, 0.7651], ["O", 0.9298, 0.7177, 0.8565], ["O", 0.2542, 0.1305, 0.8969], ["O", 0.4327, 0.4461, 0.7769], ["O", 0.9342, 0.5623, 0.5296], ["Ta", 0.5136, 0.5059, 0.8395], ["O", 0.5689, 0.8536, 0.6405], ["Si", 0.5129, 0.1494, 0.5819], ["O", 0.7552, 0.986, 0.8161], ["O", 0.2759, 0.6657, 0.3093], ["Si", 0.0763, 0.159, 0.71], ["Ta", 0.9768, 0.4404, 0.5526], ["O", 0.7695, 0.784, 0.3423], ["O", 0.461, 0.2275, 0.4257], ["O", 0.0974, 0.4582, 0.7816], ["O", 0.685, 0.9899, 0.7247], ["O", 0.1369, 0.772, 0.3519], ["Ta", 0.7013, 0.1682, 0.4026], ["O", 0.8661, 0.6573, 0.3553], ["Si", 0.1854, 0.3593, 0.2858], ["Ta", 0.5093, 0.8678, 0.4054], ["Ta", 0.5498, 0.6071, 0.4413], ["O", 0.3061, 0.0225, 0.3524], ["Ta", 0.3054, 0.3527, 0.5255], ["O", 0.3764, 0.7325, 0.2252], ["O", 0.5396, 0.8363, 0.8991], ["O", 0.9756, 0.0087, 0.7094], ["O", 0.8689, 0.7571, 0.5341], ["Si", 0.0284, 0.2874, 0.4688], ["Si", 0.8439, 0.6156, 0.5479], ["O", 0.2926, 0.4551, 0.5765], ["O", 0.4722, 0.6027, 0.6402], ["Ta", 0.4521, 0.7689, 0.8398], ["O", 0.5635, 0.3282, 0.7451], ["Ta", 0.1478, 0.9101, 0.3911], ["O", 0.5097, 0.0257, 0.404], ["O", 0.0342, 0.943, 0.365], ["O", 0.5503, 0.7928, 0.7837], ["Ta", 0.3632, 0.1433, 0.481], ["O", 0.6643, 0.1151, 0.8635], ["O", 0.0578, 0.3323, 0.3147], ["O", 0.4659, 0.6196, 0.8601], ["O", 0.496, 0.5388, 0.3831], ["Si", 0.7877, 0.1145, 0.8442], ["O", 0.2788, 0.6572, 0.8284], ["Ta", 0.9464, 0.1582, 0.6204], ["Si", 0.918, 0.8832, 0.7424], ["O", 0.7038, 0.5157, 0.5277], ["O", 0.0023, 0.9097, 0.7897], ["Si", 0.5889, 0.3958, 0.5541], ["Si", 0.0153, 0.3503, 0.3678], ["O", 0.1488, 0.2378, 0.2526], ["Si", 0.2654, 0.5663, 0.5909], ["O", 0.4284, 0.4962, 0.4878], ["Ta", 0.4671, 0.4496, 0.3057], ["O", 0.4296, 0.0886, 0.532], ["O", 0.9184, 0.0122, 0.5854], ["O", 0.8543, 0.2268, 0.8031], ["O", 0.9858, 0.2863, 0.5771], ["O", 0.9157, 0.7654, 0.7124], ["O", 0.4664, 0.1408, 0.8671], ["Si", 0.1863, 0.6502, 0.6799], ["O", 0.0134, 0.7894, 0.431], ["Si", 0.3412, 0.6259, 0.2656], ["O", 0.3412, 0.2005, 0.806], ["O", 0.1467, 0.5513, 0.5581], ["Ta", 0.0723, 0.811, 0.8174], ["O", 0.4675, 0.6319, 0.2902], ["O", 0.5615, 0.1294, 0.782], ["O", 0.2084, 0.0072, 0.6535], ["O", 0.9664, 0.3693, 0.4895], ["O", 0.2507, 0.9939, 0.4495], ["Si", 0.6907, 0.9032, 0.7674], ["Si", 0.902, 0.4584, 0.6731], ["O", 0.2455, 0.662, 0.7338], ["O", 0.7618, 0.923, 0.5098], ["Si", 0.5105, 0.4965, 0.6491], ["O", 0.1974, 0.8852, 0.7524], ["Ta", 0.9769, 0.3038, 0.7561], ["O", 0.5384, 0.8409, 0.346], ["O", 0.227, 0.1913, 0.7161], ["O", 0.4551, 0.3542, 0.8767], ["O", 0.9208, 0.1419, 0.4725], ["O", 0.7248, 0.6684, 0.4406], ["Ta", 0.4605, 0.168, 0.3627], ["O", 0.3243, 0.7513, 0.4097], ["O", 0.5398, 0.7538, 0.4446], ["O", 0.7819, 0.1009, 0.6362], ["Ta", 0.7999, 0.6501, 0.6673], ["O", 0.8661, 0.2603, 0.375], ["O", 0.4538, 0.2912, 0.3279], ["H", 0.2172, 0.2477, 0.232], ["H", 0.5155, 0.7067, 0.3112], ["H", 0.4542, 0.7666, 0.2071], ["H", 0.824, 0.7143, 0.2319], ["H", 0.8405, 0.6662, 0.8485], ["H", 0.9483, 0.1242, 0.8878], ["H", 0.2146, 0.039, 0.8906], ["H", 0.5622, 0.7843, 0.9183]]}, "definitions": "The barrier for holes is the channel's valence edge less the insulator's, and that for electrons is the insulator's conduction edge less the channel's. By our own rule, the glass's valence edge passes over one filled level for every 20 anions, which in oxides usually puts it 0.2 to 0.7 eV under the highest, and with nitrogen can put it further. Its conduction edge passes over up to as many empty levels that are spread over fewer than ten atoms.", "run_times": ["r²SCAN and HSE06 on the channel in our DFT code, 2 runs (3 to 12 atoms): 17 to 235 s each on 16 vCPUs (AMD EPYC, Intel Xeon).", "melt, quench and vibrations of the glass with PET-MAD, 6 runs (104 atoms): 1,718 to 2,191 s each on 4 vCPUs (AMD EPYC).", "r²SCAN relaxation of the glass in our DFT code, 6 runs (104 atoms): 182 to 539 s each on 16 vCPUs (AMD EPYC, Intel Xeon).", "levels of the glass in our DFT code, once with HSE06 and twice with dielectric-dependent PBE0, 6 runs (104 atoms): 229 to 577 s each on 16 vCPUs (AMD EPYC, Intel Xeon).", "melt and quench of the film with PET-MAD, 16 runs (155 atoms): 921 to 2,681 s each on 4 vCPUs (AMD EPYC, Intel Xeon).", "relaxation of the sheet on the film with PET-MAD and D3, 16 runs (191 atoms): 321 to 770 s each on 4 vCPUs (AMD EPYC, Intel Xeon).", "r²SCAN+rVV10 relaxation of the stack in our DFT code, 16 runs (191 atoms): 99 to 500 s each on 16 vCPUs (AMD EPYC, Intel Xeon)."]}